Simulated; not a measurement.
{"formula": "Si2Te", "space_group": "Cmcm", "property": "Seebeck coefficient against doping and temperature", "of": {"carriers": "electrons"}, "method": {"name": "Boltzmann equation at a constant relaxation time, on r²SCAN's bands with spin–orbit coupling and without rVV10", "program": "The DFT code and BoltzTraP2 26.3.1", "known_error": "In our tests on six undoped semimetals at 300 K, it had the wrong sign in four, and missed the measured coefficients by 9 to 177 μV/K. In later tests with the DFT code on ScAs and WSi₂, whose bands overlap by over 1 eV, it had the right signs, and missed their small coefficients by up to 7 μV/K. Our only test on a doped crystal whose bands overlap by over 0.1 eV in r²SCAN was Cu₃SbSe₄, which is really a semiconductor, and there it missed measured coefficients by up to 340 μV/K. Our checks add no k-points between the lines that a note describes, so a value can occasionally be off by several times what they show, above all where many bands cross near an edge, as in a supercell."}, "notes": ["Each mass is that of one parabolic band with as many electrons and the same conductivity or Seebeck coefficient. Those are of the electrons alone, and count the undoped crystal's own among them.", "The values without an axis are for grains of all orientations side by side.", "While one sign of carrier conducts, the coefficient depends on how the relaxation time changes with energy, and not on its length. The second set of values has scattering in proportion to the density of states, which in doped crystals missed measurements by more, nearly always falling short, and sometimes had the wrong sign. Among undoped semimetals it had the measured sign in CoSi, NbP, NbAs, TaAs and ScAs, but on r²SCAN's bands not in Fe₂VAl.", "Doping only moves the Fermi level in the static crystal's bands, which is crude at 10²¹ per cm³. Phonon drag and polarons are left out, and whether the crystal can be so doped or so heated isn't calculated."], "caution": "Some of these results are doubtful; see the notes after them.", "structure": {"cell": {"a": 3.975, "b": 20.417, "c": 3.83}, "sites": [["Si", "4c", 0, 0.0336, 0.25], ["Si", "4c", 0, 0.5973, 0.25], ["Te", "4c", 0, 0.322, 0.25]], "relaxed_in": "r²SCAN+rVV10", "starting_structure": "a calculated one from the Alexandria database"}, "values": {"net_doping_per_cm3": [1e+18, 1e+19, 1e+20, 1e+21], "seebeck_coefficient_microvolt_per_K": {"300 K": [11, 9, -23, -47], "600 K": [-10, -13, -41, -83], "900 K": [-24, -26, -49, -107]}, "seebeck_coefficient_with_scattering_by_density_of_states_microvolt_per_K": {"300 K": [0, -1, -4, -36], "600 K": [16, 15, 10, -39], "900 K": [20, 20, 14, -42]}, "seebeck_coefficient_by_axis_microvolt_per_K": {"a": {"300 K": [9, 5, -32, -37], "600 K": [-10, -12, -39, -69], "900 K": [-13, -15, -36, -90]}, "b": {"300 K": [52, 52, 45, -66], "600 K": [79, 78, 64, -99], "900 K": [74, 73, 60, -107]}, "c": {"300 K": [-17, -18, -33, -64], "600 K": [-96, -98, -118, -109], "900 K": [-161, -162, -170, -140]}}, "conductivity_over_relaxation_time_1e18_per_ohm_m_s": {"300 K": [15, 15, 15, 52], "600 K": [19, 19, 19, 53], "900 K": [24, 24, 25, 55]}, "conductivity_over_relaxation_time_by_axis_1e18_per_ohm_m_s": {"a": {"300 K": [30, 30, 32, 100], "600 K": [39, 39, 41, 100], "900 K": [50, 50, 51, 100]}, "b": {"300 K": [6.7, 6.6, 5.0, 8.7], "600 K": [8.3, 8.1, 6.9, 9.9], "900 K": [11, 11, 9.6, 12]}, "c": {"300 K": [7.1, 7.2, 7.8, 48], "600 K": [8.5, 8.6, 10, 49], "900 K": [12, 12, 14, 51]}}, "undoped_seebeck_coefficient_microvolt_per_K": {"300 K": 11, "600 K": -9, "900 K": -23}, "undoped_seebeck_coefficient_with_scattering_by_density_of_states_microvolt_per_K": {"300 K": 0, "600 K": 16, "900 K": 20}, "undoped_seebeck_coefficient_by_axis_microvolt_per_K": {"a": {"300 K": 9, "600 K": -9, "900 K": -13}, "b": {"300 K": 52, "600 K": 79, "900 K": 75}, "c": {"300 K": -17, "600 K": -96, "900 K": -160}}, "undoped_conductivity_over_relaxation_time_1e18_per_ohm_m_s": {"300 K": 15, "600 K": 19, "900 K": 24}, "undoped_conductivity_over_relaxation_time_by_axis_1e18_per_ohm_m_s": {"a": {"300 K": 30, "600 K": 39, "900 K": 50}, "b": {"300 K": 6.8, "600 K": 8.3, "900 K": 11}, "c": {"300 K": 7.1, "600 K": 8.5, "900 K": 12}}, "undoped_carriers_of_each_sign_per_cm3": {"300 K": 8.3e+19, "600 K": 1.2e+20, "900 K": 1.8e+20}, "fermi_level_above_the_conduction_band_bottom_eV": {"300 K": [0.14, 0.14, 0.18, 0.36], "600 K": [0.13, 0.14, 0.17, 0.35], "900 K": [0.12, 0.13, 0.15, 0.34]}, "conductivity_mass_in_electron_masses": {"300 K": [0.32, 0.32, 0.33, 0.54], "600 K": [0.37, 0.37, 0.39, 0.54], "900 K": [0.43, 0.43, 0.44, 0.54]}, "seebeck_mass_in_electron_masses": {"300 K": [0.54, 0.55, 0.68, 1.6], "600 K": [0.79, 0.8, 0.9, 1.5], "900 K": [1.1, 1.1, 1.1, 1.5]}, "highest_power_factor_over_relaxation_time_1e10_W_per_m_K2_s": {"300 K": 12, "600 K": 37, "900 K": 63}, "doping_at_that_power_factor_per_cm3": {"300 K": 8e+20, "600 K": 1e+21, "900 K": 1e+21}, "seebeck_coefficient_at_that_power_factor_microvolt_per_K": {"300 K": -51, "600 K": -83, "900 K": -107}, "overlap_of_these_bands_eV": 0.23}, "ground_state": {"method": "r²SCAN+rVV10", "program": "dft", "energy_above_hull_meV_per_atom": null, "magnetic_order": "none"}, "notes_on_the_results": {"notes": ["The undoped crystal's own electrons and holes change the coefficient by 10 μV/K or more up to 10²⁰ per cm³ at 300 K, up to 10²⁰ at 600 K and up to 10²¹ at 900 K, and the second set's often at heavier doping and lower temperature too. Those values, of which some even have their sign reversed, hang on the overlap, and on giving electrons and holes the same relaxation time. r²SCAN can close a real gap. HSE06 gives these bands a gap of 0.05 eV.", "The bands have an overlap of 0.23 eV, against an overlap of 0.26 eV without spin–orbit coupling. A narrow gap or an overlap can change much with the method, and these results with it.", "Within 0.3 eV of their bottom, the conduction bands have minima at Γ (one valley) and at a point near k = (0.44, 0, 0.42) (4 valleys, 0.25 eV higher). Here k is in the reciprocal axes of the conventional cell. Valleys with a barrier of under 15 meV between them count as one. Where two bands cross, the interpolation can make the crossing look like a valley.", "The sums count the calculated bands' states within 1.2 eV of the band edges, with BoltzTraP2's limit on the Fermi function's argument (fd._FD_XMAX) set to 60. For the second set, our script finds the mean squared velocity at each energy in bins of 0.005 meV, on up to eight randomly shifted k-meshes.", "BoltzTraP2 interpolated the bands from 2,049 k-points that symmetry leaves distinct, and misses further points near the edges by about 1 meV. The crystal's lattice planes lie up to 10.2 Å apart, so each k-point near a band edge was put on a line of 16 across the zone, at right angles to those planes. As a check, the sums were repeated with lines of half as many, and with a Fourier series that is smoother from one line to the next, and on a coarser mesh of the interpolated bands, each time with other random shifts. That changes the given tables of Seebeck coefficients and conductivities by 1% or less, with a coefficient's size taken as at least 86 μV/K and at most 500.", "If the real crystal has a gap, even HSE06 may leave it too narrow or closed, since the structure was relaxed without one, which can move the bonds that set it.", "The undoped values hang on the overlap, and the coefficient above all on the assumption that electrons and holes have the same relaxation time. At 600 and 900 K the two sets disagree even in its sign, so the bands alone don't settle it.", "The highest power factor is sought among the dopings of 10¹⁷ to 10²¹ per cm³ that give the coefficient the carriers' own sign, and leave the Fermi level within 0.5 eV of the overlap. At 600 and 900 K it is still rising at one of those limits. At 300 and 600 K its coefficient is under 100 μV/K in size, so the carriers' own conduction of heat would leave a poor thermoelectric."]}, "run_times": {"this_property": ["r²SCAN single point (6 atoms, 60 k-points): 5 s on 4 vCPUs (AMD EPYC).", "r²SCAN single point (6 atoms, 640 k-points): 8 s on 4 vCPUs (AMD EPYC 9R45).", "r²SCAN single point with band energies, 2 runs (6 atoms, 280 k-points): 7 s (bands at 270 k-points) and 9 s (bands at 798 k-points) on 16 vCPUs (AMD EPYC).", "r²SCAN single point with band energies, 2 runs (6 atoms, 280 k-points): 9 s (bands at 20 k-points) and 10 s (bands at 25 k-points) on 4 vCPUs (AMD EPYC).", "r²SCAN+SOC single point with band energies, 4 runs (6 atoms, 324 k-points): from 13 s (bands at 60 k-points) to 31 s (bands at 250 k-points) on 16 vCPUs (AMD EPYC), summing to 89 s.", "r²SCAN+SOC single point with band energies, 6 runs (6 atoms, 324 k-points, bands at 223 k-points): 80 s to 1.9 min each on 4 vCPUs (Intel Xeon), summing to 9.5 min.", "BoltzTraP2, band interpolation and Boltzmann transport, 4 runs (6 atoms, 5 bands): from 63 s to 1.8 min (both of those: 2,049 irreducible k-points) on 4 vCPUs (AMD EPYC), summing to 5.7 min.", "BoltzTraP2, band interpolation and search for valleys (6 atoms, 5 bands, 717 irreducible k-points): 17 s on 4 vCPUs (Intel Xeon).", "Together these used 92 vCPU-minutes."]}}